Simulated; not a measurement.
{"formula": "InAlO3", "space_group": "P6_3/mmc", "property": "point defect", "of": {"defect": "Cl on O's site", "site": ["O", "4f", "1/3", "2/3", 0.0917]}, "method": {"name": "r²SCAN supercell at one k-point, searched from several starting structures in PBEsol, corrected for its size, and set against HSE06's band edges", "program": "VASP 6.6.1, with our DFT code for the band edges and the permittivity, and pydefect 0.10.1 for the correction", "known_error": "Twenty donors' levels were 0.15 eV from measured ones on average, but the seven deeper than 0.1 eV were 0.4 off and the worst 1.4; formation energies were 0.5 eV off for Schottky and Frenkel pairs, nearly all in halides, and a like calculation of neutral oxygen vacancies was 0.8 eV off."}, "notes": ["Charges from +1 to −1 were calculated, in a supercell of 90 atoms whose images lie 9.8 Å apart. There, at one mean-value k-point, away from Γ, VASP relaxed eleven defect structures with PBEsol, and then, with r²SCAN, the best at each charge that the defect held. A relaxation stops, often at its first step in the second functional, once it is predicted to gain under 4 meV more in the first or 8 meV in the second, and that gain is counted. One that runs out of steps may have up to 50 meV left. The size correction (after Kumagai and Oba) uses a static permittivity of 8.9 to 11.7 by axis. Of two sites it is on the one that is lowest at a charge of +1, by 0.26 eV in PBEsol. Its other charges were started only there, and on another site its levels may differ.", "Cl₂ and O₂ are taken as no richer than at 1000 K and 1 bar, and all else is at 0 K.", "The remaining notes are on the crystal's structure and ground state.", "The gap in r²SCAN is typically 20 to 30% too narrow, by our tests."], "caution": "Some of these results are doubtful; see the notes after them.", "values": {"host_band_gap_eV": 4.05, "stable_charges": [1, 0], "transition_levels": [{"charges": "+1/0", "above_valence_band_eV": 4.01, "below_conduction_band_eV": 0.04, "kind": "shallow donor"}], "formation_energy_with_fermi_level_at_valence_band_top_eV": {"+1": 0.08, "0": 4.09}, "formation_energy_with_fermi_level_in_mid_gap_eV": 2.1, "growth_for_these_energies": {"favours_the_defect": "most", "chemical_potentials_from_elements_at_0_K_eV": {"Cl": -1.86, "O": -3.0}, "in_equilibrium_with": ["the phases into which the crystal would decompose, in its place", "solid In₂O₃ from the Materials Project", "solid In₇Cl₉ from the Materials Project", "solid InOCl from the Materials Project"]}}, "structure": {"cell": {"a": 3.251, "c": 11.871}, "sites": [["In", "2a", 0, 0, 0], ["Al", "2c", "1/3", "2/3", 0.25], ["O", "2b", 0, 0, 0.25], ["O", "4f", "1/3", "2/3", 0.0917]], "relaxed_in": "r²SCAN", "starting_structure": "a calculated one from the Materials Project"}, "ground_state": {"method": "r²SCAN", "program": "our DFT code", "energy_above_hull_meV_per_atom": 32, "magnetic_order": "none"}, "notes_on_the_results": {"notes": ["Aligned by the mean electrostatic potential, HSE06's valence-band top lies 0.84 eV below r²SCAN's, and its conduction-band bottom 0.17 eV above r²SCAN's, whose gap is 3.05 eV with the supercell's settings. Unless it is said below, a deep level stays put while those edges move, so its depth changes by that edge's shift.", "The level (+1/0) is shallow: no deeper state of its electron was found by a search that began in PBEsol, and a hydrogen-like model with a calculated band mass of 0.3 free-electron masses binds it by roughly 0.042 eV.", "At a charge of +1, it has 1 Al at 2.23 Å, 3 In at 2.46 Å and 3 O at 2.70 Å, where O had 1 Al at 1.88 Å, 3 In at 2.17 Å and 3 O at 2.66 Å.", "These energies put the crystal 32 meV per atom above its competing phases of other formulas, so it is taken as level with them, which narrows the chemical potentials' range or fixes them.", "At a charge of −1 the extra electrons spread widely from each of the search's usual starting structures that settled in PBEsol, whose conduction band lies too low. So four distorted starting structures were relaxed again at a k-point where that band lies 1.21 eV higher. None gave a settled structure with those electrons localised in the gap. A DX centre isn't ruled out.", "Only the nearest neighbours are listed, so longer bonds may be left out. HSE06 often makes so wide a gap too narrow, by a few tenths of an eV or, in the widest, by over 2 eV, so levels may lie further from one edge or both than is given, and one just inside the true gap may be missed. The edges' error also passes into the formation energies of charged states, and of those with a shallow or localised carrier.", "The remaining notes are on the crystal's structure and ground state.", "An estimate puts this formula's other structure higher. It rests on a stored DFT result in our DFT code's r²SCAN+rVV10, shifted by a fit to the scale of our DFT code's r²SCAN. Only the shift depends on a structure that a learned potential relaxed."]}, "run_times": {"this_property": ["Our DFT code, r²SCAN single point (10 atoms, 98 k-points): 3 s on 4 vCPUs (AMD EPYC 9R45).", "Our DFT code, HSE06 single point with band energies (10 atoms, 72 k-points, bands at 1 k-point): 7 s on 16 vCPUs (AMD EPYC).", "Our DFT code, r²SCAN single point with band energies (10 atoms, 243 k-points, bands at 4 k-points): 6 s on 4 vCPUs (AMD EPYC 7R13).", "Our DFT code, r²SCAN DFPT Γ-point phonons, permittivity and Born charges with their ground state (10 atoms, 98 k-points, further k-points of its own for the field's response): 20 s on 4 vCPUs (AMD EPYC 9R45).", "pydefect, finite-size charge corrections, 11 runs: 2 to 3 s each on 4 vCPUs, summing to 24 s.", "Its runs, timed or not, include those on the perfect crystal, and any on an element, but not those behind its hull of competing phases."]}}